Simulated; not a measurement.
{"formula": "Sc2Co3Al", "space_group": "R-3m", "property": "altermagnetism and spin splitting", "method": {"name": "r²SCAN", "program": "dft", "known_error": "Its classing of a given order agreed with a second analysis for all 137 antiferromagnets in our tests, so it is as sure as the calculated order and structure."}, "notes": ["The remaining notes are on the crystal's structure and ground state.", "r²SCAN puts the magnetic metals Cr, Fe and Co too low in energy beside many of their compounds, so one that has been made can seem unstable, most of all where that element is among its competing phases.", "r²SCAN can give a metal moments that are too large, or that the real one lacks, and can choose the wrong order."], "caution": "The crystal's structure or ground state is in some doubt; see the notes after the results.", "values": {"is_altermagnet": false, "largest_spin_moment_within_a_sphere_μB": 1.58}, "structure": {"cell": {"a": 4.94, "c": 12.482}, "sites": [["Sc", "6c", 0, 0, 0.3817], ["Co", "9d", 0.5, 0, 0.5], ["Al", "3a", 0, 0, 0]], "relaxed_in": "r²SCAN", "starting_structure": "a calculated one from the Materials Project"}, "ground_state": {"method": "r²SCAN", "program": "dft", "energy_above_hull_meV_per_atom": 13, "magnetic_order": "antiferromagnetic", "kind_of_order_is_decided_in_this_method": false}, "notes_on_the_results": {"notes": ["In the calculated order, spins are parallel out to 4.28 Å, and opposed in all of the Co–Co pairs at 4.40 Å and in none at 4.94 Å. The real crystal's pattern can be another.", "It isn't an altermagnet, since a translation takes one spin's atoms to the other's, which makes the two spins' bands the same at every k-point. None of the orders that were searched is one.", "The remaining notes are on the crystal's structure and ground state.", "The crystal lies 13 meV per atom above another structure of this formula, one from Alexandria in space group P6_3/mmc.", "The magnetic order is undecided, since the lowest states are too close to rank with confidence."]}}